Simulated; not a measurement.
{"formula": "CuAu3Te2", "space_group": "R-3m", "property": "refractive index and optical absorption", "method": {"name": "r²SCAN+rVV10 by independent particles, moved to HSE06's gap, without excitons, local fields, phonons or spin–orbit coupling", "program": "dft", "known_error": "In our tests on 54 crystals with direct gaps over 1.2 eV, it missed the refractive index measured below the gap by 3% on average, while Abbe numbers were about a quarter too high, and absorption near the edge was often only half the measured."}, "notes": ["The onsets share the error of HSE06's gap. In our tests on 80 compounds of Cu or Ag, HSE06 missed the measured gap by 0.35 eV on average, and was usually too narrow.", "The remaining notes are on the crystal's structure and ground state.", "r²SCAN+rVV10 puts Cu's and Ag's filled d levels too high, so such a compound's gap is typically 0.6 to 1.1 eV too narrow, and can close.", "With spin–orbit coupling a gap in r²SCAN+rVV10 is usually too narrow, so it needn't be nearer the real one than the gap without."], "caution": "Some of these results are doubtful; see the notes after them.", "values": {"refractive_index_at_long_wavelengths": 3.27, "electronic_permittivity": 10.7, "refractive_index_at_589_nm": 3.93, "refractive_index_at_589_nm_by_polarisation": {"across c": 3.86, "along c": 4.09}, "birefringence_at_long_wavelengths": 0.21, "birefringence_at_589_nm": 0.231, "abbe_number": null, "onset_of_direct_absorption_at_1_per_μm_eV": 1.75, "onset_above_band_gap_eV": 0.28, "onset_of_direct_absorption_at_10_per_μm_eV": 1.9, "direct_absorption_at_589_nm_per_μm": 12, "efficiency_of_an_ideal_solar_cell_0.5_μm_thick_by_direct_absorption_percent": 22.5}, "structure": {"cell": {"a": 7.945, "c": 8.833}, "sites": [["Cu", "3a", 0, 0, 0], ["Au", "9d", 0.5, 0, 0.5], ["Te", "6c", 0, 0, 0.3023]], "relaxed_in": "r²SCAN+rVV10", "starting_structure": "a calculated one from the Open Quantum Materials Database"}, "ground_state": {"method": "r²SCAN+rVV10", "program": "dft", "energy_above_hull_meV_per_atom": 88, "magnetic_order": "none"}, "notes_on_the_results": {"notes": ["Every transition is moved up by 0.66 eV, which makes the least direct gap 1.75 eV, as in HSE06. The band gap in HSE06 is 1.47 eV, and without phonons nothing is absorbed between the two.", "The transition across r²SCAN+rVV10's least direct gap, at Γ, is allowed: its Kane energy 2|p|²/m is 4.57 eV, as a mean over polarisations (3.5 across c and 6.7 along c). Several states lie at each end, and the Kane energy is summed over those at one end.", "Up to 9 eV, the mean ε₂, smoothed, has peaks of 16 at 3.1 eV and 14 at 3.8 eV.", "Light of 589 nm lies above the direct gap, so the index there is the real part of a complex one, which we haven't tested and which can change fast with the wavelength. The mean index rises by 0.1438 from 656 to 486 nm, for an Abbe number of 20.4, which doesn't count, since the crystal absorbs at or near those wavelengths.", "Sunlight (AM1.5G) offers 30.0 mA/cm² above the band gap of 1.47 eV, of which a film 500 nm thick on a mirror, with no reflection at its front, absorbs 21.0 by direct transitions. With only the radiative loss of a perfect absorber with that gap, a film's efficiency would be 22.5%.", "Spin–orbit coupling, which is left out, narrows the least direct gap by 0.29 eV, and may move the onsets by as much."]}, "run_times": {"this_property": ["HSE06 single point with band energies (6 atoms, 108 k-points, bands at 3 k-points): 59 s on 16 vCPUs (Intel Xeon).", "r²SCAN+rVV10 single point with independent-particle optics, 2 runs (6 atoms, 5×5×5 k-mesh): 14 s (1 k-point for the optics, 10 empty bands) and 2.5 min (30 empty bands) on 4 vCPUs (AMD EPYC).", "Together these used 27 vCPU-minutes."]}}